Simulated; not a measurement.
{"property": "energy of a planar fault", "host": "GaP", "host_structure": "zinc-blende", "fault": "intrinsic stacking fault on (1 1 1)", "series": ["The intrinsic stacking fault on (1 1 1) in zinc-blende crystals", "Planar faults in zinc-blende GaP"], "definition": "The energy is the excess over the perfect crystal, for each unit of the fault's area.", "method": "r²SCAN, with plane waves and PAW, in a periodic cell of 28 atoms with no vacuum, and one fault in its 44 Å. The stacking defines the structure, so none was searched for. The atoms and the cell relaxed along the normal, keeping the threefold symmetry. The plane waves faded out smoothly about a cutoff of 360 eV, with Gaussian smearing of 0.01 eV, and energies are taken to zero width. It was relaxed on 7×7×1 k-points, and its energy is on 12×12×1. The DFT code's search for lower electronic states ran on each final structure, and included magnetic ones. HSE06, PBEsol and LDA repeated it as single points on r²SCAN's structures, at 300, 300 and 300 eV. The structures were scaled by 0.998 for PBEsol and 0.989 for LDA, which brings the pure host to that functional's own volume. HSE06 took the coarser mesh, and its energies add r²SCAN's change from that to the finer one. TASK gave band edges alone. There is no spin–orbit coupling, and no vibration or temperature. Neighbours are listed out to 2.88 Å, or to 1.22 times the nearest one's distance if that is more.", "known_errors": "Against measured intrinsic, I2 and single Shockley faults in 20 semiconductors, the median error was 10% (6 mJ/m²) in r²SCAN, 11% in HSE06, 18% in PBEsol and 29% in LDA. r²SCAN missed by a factor of 1.7 to 4.6 in ZnO, where it was low, and in GaN, InN, BeO, ZnS and ZnSe, where it was high. Other stackings' energies weren't checked. Cells half as long again moved 14 faults' energies by 1.2 mJ/m² (0.5%) on average, and at most by 9 (2.5%).", "fault_energy_mJ_per_m2": {"r2SCAN": 47.0, "HSE06": 39.1, "PBEsol": 38.5, "LDA": 41.2}, "agreement": "The methods agree on the sign. They span 8.5, or 21% of their mean size.", "beyond_DFT": {"about": "The random-phase approximation on r²SCAN's orbitals, in the DFT code, for unrelaxed and evenly spaced layers in a cell of 16 atoms, on 9×9×2 k-points, at 570 eV with screening to 300. The estimate adds its difference from r²SCAN there to r²SCAN's relaxed energy. On 19 measured faults such estimates had a median error of 16% (4 mJ/m²), against about 10% for r²SCAN.", "in_that_cell_mJ_per_m2": {"r2SCAN": 48.9, "RPA": 45.7}, "RPA_estimate_mJ_per_m2": 43.8}, "band_edges": {"about": "These are one-electron levels of the repeated cell, with no exciton. Each shift is from the perfect crystal's edge, aligned by the atoms' potentials midway between faults, and a narrowing over the gap means that the bands overlap. r²SCAN looked for the edges at the crystal's valleys and along lines of the plane's zone, and the other functionals took its best k-points, which are in the cell's first two reciprocal vectors. A share is a level's within 4 Å of a fault's middle, where 21% of the atoms lie. A level that the fault binds weakly or repels depends on the faults' spacing, and on the field that their steps of potential leave between them. A shift away from the gap comes from the repetition, and a lone fault has none. Against 12 measured falls of an exciton's energy at stacking faults, HSE06's narrowing had a median error of 23% (0.03 eV). It was within 15% for six of seven faults in 4H-SiC and 78% too large for the (4,1) fault, and 31 to 52% too small in GaN, ZnO and GaAs. Other boundaries' levels weren't checked. Cells half as long again moved five narrowings by 0.02 eV (14%) on average, and more than doubled 3C-SiC's, which is polar.", "HSE06": {"perfect_gap_eV": 2.258, "narrowing_eV": 0.026, "last_filled_level": {"shift_eV": 0.024, "share_near_a_fault": 0.46, "k_in_the_plane": [0.0, 0.0]}, "first_empty_level": {"shift_eV": -0.002, "share_near_a_fault": 0.32, "k_in_the_plane": [0.431, 0.0]}}, "r2SCAN": {"perfect_gap_eV": 1.848, "narrowing_eV": 0.039, "last_filled_level": {"shift_eV": 0.023, "share_near_a_fault": 0.44, "k_in_the_plane": [0.0, 0.0]}, "first_empty_level": {"shift_eV": -0.016, "share_near_a_fault": 0.39, "k_in_the_plane": [0.431, 0.0]}}, "TASK": {"perfect_gap_eV": 2.381, "narrowing_eV": 0.029, "last_filled_level": {"shift_eV": 0.02, "share_near_a_fault": 0.41, "k_in_the_plane": [0.0, 0.0]}, "first_empty_level": {"shift_eV": -0.008, "share_near_a_fault": 0.35, "k_in_the_plane": [0.431, 0.0]}}, "agreement_on_the_narrowing": "The methods agree on the sign. They span 0.013, or 41% of their mean size."}, "rise_in_an_electron's_potential_energy_across_the_fault_towards_the_cation_face_eV": {"r2SCAN": -0.009, "HSE06": 0.0, "PBEsol": -0.012, "LDA": -0.018}, "at_the_fault_r2SCAN": {"energy_for_each_cell_of_the_plane_meV": 37.7, "area_of_that_cell_ang2": 12.87, "on_the_coarser_mesh_mJ_per_m2": 47.3, "expansion_along_the_normal_ang": 0.033, "before_relaxing_mJ_per_m2": 48.8, "layers_by_cubic_or_hexagonal_stacking": "cccccchhcccccc", "nearest_inequivalent_atoms": [{"element": "P", "height_ang": -3.56, "stacking": "cubic", "neighbours_ang": "4 Ga at 2.362", "bader_charge_e": -0.93}, {"element": "Ga", "height_ang": -2.77, "stacking": "hexagonal", "neighbours_ang": "3 P at 2.363, 1 P at 2.371", "bader_charge_e": 0.92}, {"element": "P", "height_ang": -0.4, "stacking": "hexagonal", "neighbours_ang": "3 Ga at 2.363, 1 Ga at 2.371", "bader_charge_e": -0.93}, {"element": "Ga", "height_ang": 0.4, "stacking": "hexagonal", "neighbours_ang": "3 P at 2.363, 1 P at 2.371", "bader_charge_e": 0.93}, {"element": "P", "height_ang": 2.77, "stacking": "hexagonal", "neighbours_ang": "3 Ga at 2.362, 1 Ga at 2.371", "bader_charge_e": -0.92}, {"element": "Ga", "height_ang": 3.56, "stacking": "cubic", "neighbours_ang": "4 P at 2.361", "bader_charge_e": 0.93}]}, "perfect_crystal_r2SCAN": {"space_group": "F-43m (216)", "unstrained_cell_to_which_the_indices_refer": {"a_ang": 5.452, "b_ang": 5.452, "c_ang": 5.452, "alpha": 90.0, "beta": 90.0, "gamma": 90.0}, "bulk_modulus_at_fixed_shape_and_sites_GPa": 88, "unstrained_gap_eV": 1.85, "atoms": [{"element": "P", "neighbours_ang": "4 Ga at 2.361", "bader_charge_e": -0.92}, {"element": "Ga", "neighbours_ang": "4 P at 2.361", "bader_charge_e": 0.92}]}, "structure_r2SCAN": {"space_group": "P3m1 (156)", "cell_ang": [[3.855, 0.0, 0.0], [1.928, 3.339, 0.0], [0.0, 0.0, 44.101]], "atoms_ang": ["Ga 0.000 0.000 -0.017", "P 0.000 0.000 2.344", "Ga 3.855 2.226 3.131", "P 3.855 2.226 5.491", "Ga 1.928 1.113 6.278", "P 1.928 1.113 8.639", "Ga 0.000 0.000 9.426", "P 0.000 0.000 11.787", "Ga 3.855 2.226 12.574", "P 3.855 2.226 14.934", "Ga 1.928 1.113 15.721", "P 1.928 1.113 18.081", "Ga 0.000 0.000 18.873", "P 0.000 0.000 21.245", "Ga 1.928 1.113 22.040", "P 1.928 1.113 24.411", "Ga 0.000 0.000 25.200", "P 0.000 0.000 27.559", "Ga 3.855 2.226 28.346", "P 3.855 2.226 30.707", "Ga 1.928 1.113 31.494", "P 1.928 1.113 33.854", "Ga 0.000 0.000 34.641", "P 0.000 0.000 37.002", "Ga 3.855 2.226 37.789", "P 3.855 2.226 40.150", "Ga 1.928 1.113 40.936", "P 1.928 1.113 43.297"]}, "run_times": ["r²SCAN relaxation of the perfect crystal, in the DFT code (2 atoms): 7 s on 8 vCPUs (AMD EPYC).", "r²SCAN relaxation of a fault, with single points of it and of the perfect crystal, in the DFT code (28 atoms): 87 s on 16 vCPUs (AMD EPYC).", "HSE06 single points on r²SCAN's structures, in the DFT code (28 atoms): 34 s on one H200.", "PBEsol search for the perfect crystal's volume, in the DFT code (2 atoms): 5 s on 8 vCPUs (AMD EPYC).", "PBEsol single points on r²SCAN's structures, in the DFT code (28 atoms): 36 s on 16 vCPUs (AMD EPYC).", "LDA search for the perfect crystal's volume, in the DFT code (2 atoms): 5 s on 8 vCPUs (AMD EPYC).", "LDA single points on r²SCAN's structures, in the DFT code (28 atoms): 37 s on 16 vCPUs (AMD EPYC).", "TASK single points on r²SCAN's structures, in the DFT code (28 atoms): 120 s on 16 vCPUs (AMD EPYC).", "r²SCAN single points with the RPA's energy, on short unrelaxed cells, in the DFT code (16 atoms): 63 s on one H200."]}